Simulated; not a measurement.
{"formula": "AgAu4Bi", "space_group": "P6/mmm", "property": "Mössbauer parameters", "of": {"nucleus": "197Au"}, "method": {"name": "r²SCAN", "program": "dft", "known_error": "Those of linear gold(I) were 11 to 38% too small, and those of square-planar gold(III) up to 1.9 mm/s off, most of all where the measured one is near zero."}, "notes": ["Spin–orbit coupling is left out, which can move the gradients at and beside Au and Bi. In our tests it moved some heavy elements' by next to nothing, and Bi's in Bi₂Se₃ by over half."], "structure": {"cell": {"a": 4.801, "c": 5.947}, "sites": [["Ag", "1a", 0, 0, 0], ["Au", "4h", "1/3", "2/3", 0.2374], ["Bi", "1b", 0, 0, 0.5]], "relaxed_in": "r²SCAN", "starting_structure": "a calculated one from the Alexandria database"}, "values": {"sites": {"Au": {"isomer_shift_mm_per_s": null, "quadrupole_splitting_mm_per_s": 0.38, "Vzz_1e21_V_per_m2": 3.56, "asymmetry": 0, "Vzz_axis": "along c (towards a neighbouring Au)"}}}, "ground_state": {"method": "r²SCAN", "program": "dft", "energy_above_hull_meV_per_atom": 109, "magnetic_order": "none"}, "notes_on_the_results": {"notes": ["The parameters are for atoms at rest. Velocities are for the γ ray of 77.3 keV. The splitting has the sign of eQVzz, for the ground level's tabulated quadrupole moment Q of +547 mb (Stone, IAEA, INDC(NDS)-0833, 2021).", "At Au the isomer shift comes out as +0.92 mm/s.", "By Löwdin's projections in the DFT code, Au's d orbitals hold 9.77 electrons, and dxy + dx²−y² − (dxz + dyz)/2 − dz² is −0.02, with z along the axis of Vzz. These counts move charge from anions to cations, so they compare only between sites with like neighbours, and to about 0.03 electron. A positive imbalance makes Vzz more positive, but uneven p orbitals, which aren't counted, often outweigh it.", "The isomer shift is against a source in Pt, from the density at the nucleus by a straight line that is fitted to the measured shifts of 12 sites. It misses those by nearly a fifth of their range, so the shift isn't given as a value."]}, "run_times": {"this_property": ["r²SCAN single point with electric field gradients (6 atoms, 4,046 k-points): 74 s on 4 vCPUs (Intel Xeon).", "r²SCAN single point with electric field gradients on a coarser k-mesh as a check (6 atoms, 1,859 k-points): 17 s on 4 vCPUs (Intel Xeon).", "r²SCAN single point (6 atoms, 1,089 k-points): 14 s on 4 vCPUs (AMD EPYC).", "Together these used 7.0 vCPU-minutes."]}}